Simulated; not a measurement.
{"material": "amorphous La₀.₇Zr₀.₃O₁.₆₅ on 4H-SiC", "family": "amorphous insulators on GaN and silicon carbide", "design": {"channel": "4H-SiC", "host": "La", "guest": "Zr", "share": 0.3, "nitrogen": 0}, "what": "band alignment of amorphous La₀.₇Zr₀.₃O₁.₆₅ on 4H-SiC(0001)", "method": "The line-up is the mean of 10 stacks in r²SCAN, and the insulator's edges are the median of 6 vibrating cells in dielectric-dependent PBE0. All were quenched with the learned potential PET-MAD. The channel's edges are HSE06's, with spin–orbit coupling. The code is our DFT code, but for the channel's lattice and spin–orbit shift and the permittivity, which are VASP's. The interfaces are abrupt, with no interlayer. A stack has a gap if r²SCAN gives it over 0.3 eV at its one k-point. The others are averaged in, and the barriers are unsound if they are the majority. The optical permittivity is from r²SCAN in VASP.", "check_against_measurements": {"summary": "Barriers for holes were compared with 18 photoemission values from three groups, mostly of simple oxides on GaN. A change of insulator within one group's values was 0.63 eV off, against 1.03 eV for predicting no change, but among the metal oxides alone it was hardly better than predicting no change. Barriers for electrons failed the same check (1.6 eV off, no better than no change), and oxynitrides, the interface's own dipole and the other properties are unchecked.", "properties": {"barrier for holes": {"bar": "missed, with an error in a change of 0.63 eV, where 0.5 was allowed and predicting no change gives 1.03", "least_change_taken_as_resolved": "0.65 eV"}}, "failed": {"barrier for electrons": "an error in a change of 1.63 eV, against a bar of 0.50 and 1.60 for predicting no change"}}, "known_limit": "Against 12 measured cases on GaN and SiC, ten of this method's conduction edges were within about 0.8 eV, as often high as low. MgO's was about 3 eV too low, and that of an oxide of Al and Ti 1.5 eV too high. So a change in the barrier for electrons between insulators was no better than predicting none.", "caveats": ["By our own rule, a cell is partly crystallised if its cations' strongest Bragg peak is over half a perfect crystal's. Glassy ones have 0.15 to 0.4 of it, and some lie between.", "The hybrid's gaps of these glasses can miss those of real films by about 2 eV either way. Silica's is 9.9 eV against a measured 8.9 (Afanas'ev and Stesmans, 2000), and MgO's barriers on GaN are 2.3 eV for holes and 0.1 for electrons, against a measured 1.2 and 2.8 (Supardan and colleagues, 2019)."], "caution": "Some of these results are doubtful; see the notes after them.", "percent_of_stacks_with_a_gap": 100.0, "channel_gap_ev": 3.137, "values": {"electron_barrier_ev": 0.298, "hole_barrier_ev": 2.032, "insulator_gap_ev": 5.467, "density_g_cm3": 5.916, "optical_permittivity": 4.278}, "standard_errors_of_sampling": {"electron_barrier_ev": 0.168, "hole_barrier_ev": 0.159, "insulator_gap_ev": 0.084, "density_g_cm3": 0.054, "optical_permittivity": 0.044}, "partly_crystallised_but_counted_with_the_rest": {"stacks": "5 of 10", "cells_of_the_glass": "1 of 6"}, "definitions": "The barrier for holes is the channel's valence edge less the insulator's, and that for electrons is the insulator's conduction edge less the channel's. By our own rule, the glass's valence edge passes over one filled level for every 20 anions, which in oxides usually puts it 0.2 to 0.7 eV under the highest, and with nitrogen can put it further. Its conduction edge passes over up to as many empty levels that are spread over fewer than ten atoms.", "notes_on_the_results": {"caveats": ["Half or more of this design's stacks partly crystallised, so its mean barriers aren't those of a wholly amorphous insulator."]}, "run_times": ["r²SCAN and HSE06 on the channel's crystal in our DFT code (8 atoms): 8 s on 16 vCPUs (Intel Xeon).", "melt, quench and vibrations of the glass with PET-MAD, 6 runs (98 atoms): 1,840 to 1,894 s each on 4 vCPUs (AMD EPYC).", "r²SCAN relaxation of the glass in our DFT code, 6 runs (98 atoms): 285 to 915 s each on 16 vCPUs (AMD EPYC, Intel Xeon).", "levels of the glass in our DFT code, once with HSE06 and twice with dielectric-dependent PBE0, 6 runs (98 atoms): 290 to 583 s each on 16 vCPUs (AMD EPYC).", "melt and quench of the insulator on the channel with PET-MAD, 10 runs (270 atoms): 706 to 1,372 s each on 16 vCPUs (AMD EPYC, Intel Xeon).", "r²SCAN relaxation of the stack in our DFT code, 10 runs (366 atoms): 257 to 674 s each on 16 vCPUs (Intel Xeon)."]}